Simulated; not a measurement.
{"formula": "Mg4RhPtIn2", "space_group": "P-6m2", "property": "electric field gradients and quadrupole couplings", "method": {"name": "r²SCAN", "program": "dft", "known_error": "These runs use's own PAW data, which differ from the ground state's."}, "notes": ["The gradients are for atoms at rest. Vzz is the tensor's principal value of largest size. A coupling is the size of eQVzz/h, for the isotope's tabulated quadrupole moment Q (Stone, IAEA, INDC(NDS)-0833, 2021). A site's number counts its element's sites in the structure's order.", "Spin–orbit coupling is left out, which can move the gradients at and beside Pt and In. In our tests it moved some heavy elements' by next to nothing, and Bi's in Bi₂Se₃ by over half.", "We haven't compared a gradient at Pt with measurement, so the known error doesn't cover it."], "caution": "Some of these results are doubtful; see the notes after them.", "structure": {"cell": {"a": 4.625, "c": 8.39}, "sites": [["Mg", "2g", 0, 0, 0.325], ["Mg", "2h", "1/3", "2/3", 0.1708], ["Rh", "1a", 0, 0, 0], ["Pt", "1d", "1/3", "2/3", 0.5], ["In", "1e", "2/3", "1/3", 0], ["In", "1f", "2/3", "1/3", 0.5]], "relaxed_in": "r²SCAN", "starting_structure": "a calculated one from the Open Quantum Materials Database"}, "values": {"sites": {"Mg1": {"Vzz_1e21_V_per_m2": -1.06, "asymmetry": 0.0, "isotope": "25Mg", "quadrupole_coupling_size_MHz": 5.09, "highest_NQR_line_MHz": 1.53}, "Mg2": {"Vzz_1e21_V_per_m2": -0.9, "asymmetry": 0.0, "isotope": "25Mg", "quadrupole_coupling_size_MHz": 4.32, "highest_NQR_line_MHz": 1.3}, "Rh": {"Vzz_1e21_V_per_m2": null}, "Pt": {"Vzz_1e21_V_per_m2": 2.47, "asymmetry": 0.0, "Vzz_axis": "along c (towards a neighbouring Mg)"}, "In1": {"Vzz_1e21_V_per_m2": 26.0, "asymmetry": 0.0, "isotope": "115In", "quadrupole_coupling_size_MHz": 485, "highest_NQR_line_MHz": 80.9}, "In2": {"Vzz_1e21_V_per_m2": 28.3, "asymmetry": 0.0, "isotope": "115In", "quadrupole_coupling_size_MHz": 528, "highest_NQR_line_MHz": 88.0}}}, "ground_state": {"method": "r²SCAN", "program": "dft", "energy_above_hull_meV_per_atom": 23, "magnetic_order": "none"}, "notes_on_the_results": {"notes": ["In 10²¹ V/m², Vzz comes out as −0.81 (asymmetry 0.00) at Rh. That isn't given as a value, since it changes much with the k-points.", "At Pt, a coarser mesh of k-points changes the gradient by 22%.", "By Löwdin's projections in the DFT code, Pt's d orbitals hold 9.31 electrons, and dxy + dx²−y² − (dxz + dyz)/2 − dz² is −0.07, with z along the axis of Vzz. These counts move charge from anions to cations, so they compare only between sites with like neighbours, and to about 0.03 electron. A positive imbalance makes Vzz more positive, but uneven p orbitals, which aren't counted, often outweigh it.", "The gradient at Pt is what is left of large parts that cancel.", "At Mg1, Mg2, In1 and In2, a coarser mesh of k-points may change the gradient by up to a quarter, or by 0.04 × 10²¹ V/m² where it is small."]}, "run_times": {"this_property": ["r²SCAN single point with electric field gradients (8 atoms, 3,000 k-points): 44 s on 4 vCPUs (Intel Xeon).", "r²SCAN single point with electric field gradients on a coarser k-mesh as a check (8 atoms, 1,568 k-points): 37 s on 4 vCPUs (Intel Xeon).", "r²SCAN single point (8 atoms, 726 k-points): 24 s on 4 vCPUs (AMD EPYC).", "Together these used 7.0 vCPU-minutes."]}}